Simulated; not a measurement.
{"formula": "PtP2O6F2", "space_group": "P-3", "property": "large polarons", "method": {"name": "r²SCAN+rVV10, by Fröhlich's model and Feynman's solution of it, from the band masses, the Born charges and the vibrations at Γ, with the response to a field in r²SCAN", "program": "dft", "known_error": "In our tests on six simple semiconductors and halides, the electrons' coupling lay within 20% of the value that follows from measurements in five (listed by Devreese, arXiv:cond-mat/0004497) and was half of it in CuCl (whose measured phonon we took from memory), and holes, edges of d or f bands and compounds of Pb, Bi or Po weren't tested."}, "notes": ["Spin–orbit coupling is left out. Where an edge is made of the levels of Pt, other than s levels, it can change that carrier's mass severalfold, and the other values change with the mass.", "Masses are in electron masses, at the polar phonons' energy from each band edge, and α is the Fröhlich coupling. The model leaves out short-range forces, which can trap a carrier whatever its α.", "Here k is in the reciprocal vectors of the cell that is given.", "The remaining notes are on the crystal's structure and ground state.", "In our tests on compounds of Rh, Ir, Pd, Pt or Au with oxygen or a halogen, the gap in r²SCAN+rVV10 was typically 30 to 50% narrower than HSE06's, which may itself be too wide."], "values": {"electron_frohlich_coupling": 4.11, "electron_polaron_binding_meV": null, "electron_polaron_mass_m_e": null, "hole_frohlich_coupling": 3.4, "hole_polaron_binding_meV": null, "hole_polaron_mass_m_e": null, "mean_longitudinal_polar_phonon_meV": 94}, "structure": {"cell": {"a": 4.797, "c": 6.79}, "sites": [["Pt", "1a", 0, 0, 0], ["P", "2d", "1/3", "2/3", 0.2314], ["O", "6g", 0.0373, 0.3489, 0.1751], ["F", "2d", "1/3", "2/3", 0.4581]], "relaxed_in": "r²SCAN+rVV10", "starting_structure": "a calculated one from the Alexandria database"}, "ground_state": {"method": "r²SCAN+rVV10", "program": "dft", "energy_above_hull_meV_per_atom": 0, "magnetic_order": "none"}, "notes_on_the_results": {"notes": ["ε∞ is 3.23 and ε₀ is 4.93, and 1/ε∞ − 1/ε₀, as a mean over directions, is 0.104. The longitudinal polar modes that screen most lie between 35 and 147 meV. One mean stands for them only roughly.", "Electrons, at a point near k = (0.28, −0.12, 0.4): the conductivity mass is 8.2, and α uses ⟨√m⟩² = 9.6. Summed over the polar modes, α is 4.11, and with a mean phonon of 94 meV the length √(ħ/2mω) is 2.1 Å. The polaron is bound by 408 meV, and its mass is 24. By direction and band, the masses run from about 4.6 to 23 or more, so one mass stands for them only roughly. The polaron's binding and mass count as no value, and α is rough, since the length is too short for a model that treats the crystal as a continuum.", "Holes, at a point near k = (0.44, −0.29, 0.24): the conductivity mass is 5.5, and α uses ⟨√m⟩² = 6.7. Summed over the polar modes, α is 3.40, and with a mean phonon of 94 meV the length √(ħ/2mω) is 2.5 Å. The polaron is bound by 336 meV, and its mass is 15. With the band's anisotropy, the coupling is taken to add to the polaron's mass as α = 4.14 would in a round band. By direction and band, the masses run from about 2.7 to 12 or more, so one mass stands for them only roughly. The polaron's binding and mass count as no value, and α is rough, since the length is too short for a model that treats the crystal as a continuum."]}, "run_times": {"this_property": ["r²SCAN+rVV10 finite-difference Γ-point phonons with their ground state (11 atoms, 81 k-points): 34 s on 16 vCPUs (AMD EPYC).", "r²SCAN DFPT permittivity and Born charges with their ground state (11 atoms, 81 k-points, further k-points of its own for the field's response): 10 s on 16 vCPUs (AMD EPYC).", "r²SCAN+rVV10 single point with band energies, 2 runs (11 atoms, 81 k-points, bands at 393 k-points): 10 to 13 s each on 16 vCPUs (AMD EPYC).", "r²SCAN+rVV10 single point with band energies, 2 runs (11 atoms, 81 k-points, bands at 1 k-point): 4 to 7 s each on 4 vCPUs (AMD EPYC).", "Together these used 19 vCPU-minutes."]}}